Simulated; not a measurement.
{"formula": "SrCl2·6H2O", "space_group": "P321", "property": "lattice thermal conductivity", "of": {"temperature_K": 600}, "method": {"name": "the phonons' Boltzmann equation with three-phonon, four-phonon and isotope scattering, and wave-like tunnelling between branches, on forces from r²SCAN+rVV10", "program": "The DFT code, phono3py 4.13 and FourPhonon 1.3, with our own scripts for the force constants", "known_error": "In our tests near 300 K, some in PBEsol, crystals that were too anharmonic for this method or had imaginary modes came out at 0.3 to 4 times the measured value."}, "notes": ["An element's sites are numbered in the order in which the structure lists them.", "Wavevectors q are in the reciprocal axes of the conventional cell.", "The remaining notes are on the crystal's structure and ground state.", "The gap in r²SCAN+rVV10 is typically 20 to 30% too narrow, by our tests."], "caution": "Some of these results are doubtful; see the notes after them.", "structure": {"cell": {"a": 7.886, "c": 4.013}, "sites": [["Sr", "1a", 0, 0, 0], ["O", "3e", 0.3245, 0, 0], ["O", "3f", 0.7768, 0, 0.5], ["H", "6g", 0.0981, 0.4472, 0.0998], ["H", "6g", 0.1129, 0.7576, 0.5185], ["Cl", "2d", "1/3", "2/3", 0.4273]], "relaxed_in": "r²SCAN+rVV10", "starting_structure": "a measured one from the Crystallography Open Database"}, "values": {"conductivity_W_per_m_K": null}, "ground_state": {"method": "r²SCAN+rVV10", "program": "dft", "energy_above_hull_meV_per_atom": 0, "magnetic_order": "none"}, "notes_on_the_results": {"notes": ["The conductivity isn't settled, since at 600 K the calculated widths of its phonons are on average 80.1% of their frequencies, counting none as over 100%, and we trust this perturbation theory only up to 8%. Without four-phonon scattering, whose calculated rates are unsure once they are so high, the mean width would be 9.4%. The fitted force constants give no imaginary phonon.", "Much of the heat would pass by tunnelling between modes, which this method overestimates in a crystal of weakly bound layers, chains or molecules. The solution itself came to 3.24 W/(m K), as a mean over directions. That and the figures below may be far off, and count as no values. In our tests, crystals that were too anharmonic mostly came out at 0.4 to 0.9 times their measured conductivities, but CuI at 4 times. The force constants were fitted to the forces in 68 randomly displaced supercells, with Born charges found by perturbation theory with r²SCAN.", "By direction, the solution came to 4.29 W/(m K) in the plane of a and b, and 1.14 along c. The lowest isn't settled, since much of it is tunnelling between modes, which this method overestimates across weakly bound layers or chains. The middle principal value, 4.29, may be too high, since 99% of it is tunnelling between modes, which this method overestimates across weakly bound chains or molecules.", "The heat capacity is 2.82 MJ/(m³ K). In displacements as large as classical thermal motion's, the cubic forces are 29% of the harmonic ones. The strongest bonds set that figure, which says little of a loosely held atom. Over all the modes, most of which carry little heat, the phonons' widths are on average 80.1% of their frequencies, and would be 9.4% without four-phonon scattering. Four-phonon collisions make 79% of the scattering of those that carry the heat.", "Half of the heat is carried by phonons below 40 cm⁻¹, and nine tenths below 130, in a spectrum that reaches 3667 and whose widest gap runs from 1652 to 3484. Half is carried by free paths of over 1.1 nm, in modes that hold 0.31% of the heat capacity. Half is carried by phonons that are faster than 2.2 km/s, and half by those that live longer than 0.34 ps. These medians follow whichever modes still carry the heat, so more scattering can raise them.", "By frequency, in steps of 25 cm⁻¹ from zero, the shares of the heat are 27, 41, 17, 3, 2, 3, 0, 2 and 1%, with 4% above 225. By branch, counted from the lowest at each wavevector, the first 6 carry 18, 41, 26, 1, 1 and 1%, and the other 57 together 13%.", "These are the 8 modes with the largest shares of the heat on this mesh of 275 wavevectors, each with its number of equivalent wavevectors, its frequency, speed and lifetime, and their joint share: branch 2 at q = (1/5, 0, 0), ×6, 24 cm⁻¹, 2.2 km/s, 1.7 ps, 11.5%; branch 1 at q = (1/5, 0, 0), ×6, 19 cm⁻¹, 1.9 km/s, 1.8 ps, 9.2%; branch 3 at q = (1/5, 0, 0), ×6, 43 cm⁻¹, 4.0 km/s, 0.35 ps, 8.2%; branch 3 at q = (0, 0, 1/11), ×2, 30 cm⁻¹, 3.8 km/s, 1.3 ps, 7.2%; branch 2 at q = (0, 1/5, 1/11), ×6, 30 cm⁻¹, 2.4 km/s, 0.78 ps, 5.3%; branch 2 at q = (0, 0, 1/11), ×2, 18 cm⁻¹, 2.5 km/s, 1.7 ps, 4.0%; branch 3 at q = (0, 1/5, 1/11), ×6, 51 cm⁻¹, 3.6 km/s, 0.23 ps, 3.4%; branch 3 at q = (1/5, 0, 1/11), ×6, 52 cm⁻¹, 3.5 km/s, 0.23 ps, 3.1%. The modes nearest Γ also stand for the longer waves that the mesh misses, so their shares, and those of the lowest frequencies, depend on the mesh. The four-phonon rates are sampled at random, so the lifetime and share of a mode that is scattered mostly that way can be far off.", "It would be 15% higher without four-phonon scattering, the same with one isotope of each element, and the same by relaxation times. Tunnelling between modes gives 98% of it, or 3.2 W/(m K), which is left out of the shares of the heat above. In grains of 100 nm, whose walls scatter every phonon, it is 3.24 W/(m K), or 100% as much. Of the heat in those grains, tunnelling aside, half is carried below 41 cm⁻¹ and nine tenths below 132, and the lowest three branches carry 84%. Tunnelling isn't calculated again for the mean values without four-phonon scattering, with one isotope of each element and in grains, but is held at 3.2 W/(m K).", "By the fitted force constants, the lowest optical mode at Γ is 75 cm⁻¹, moving the atoms mostly along c, with 55% of its kinetic energy on Cl, 28% on Sr and 15% on O (11% on O2); and the lowest mode of the waves that double the cell, at M, is 36 cm⁻¹, moving the atoms mostly perpendicular to c, with 47% of its kinetic energy on Sr, 33% on O (18% on O2 and 14% on O1) and 16% on Cl. Under 40 cm⁻¹ the fit can be off by tens of cm⁻¹, and can hide a weak instability.", "At 600 K its phonons are strongly damped. Heat then also shifts their frequencies, which is left out, and can change the value by a third or more. The widths and the four-phonon share may be too high, and the conductivity too low, since the crystal has stiff bonds, with phonons up to 3667 cm⁻¹, and where such bonds swing, as in a molecular ion, this method can overstate four-phonon scattering. Hydrogen's zero-point motion is large, and its effect on the force constants is left out. In our test, r²SCAN gave LiH 1.5 times its measured conductivity, and NaH 3 times a pressed pellet's.", "A separate calculation of its harmonic spectrum, by frozen waves, found no imaginary mode at its own wavevectors."]}, "run_times": {"this_property": ["Drawing of randomly displaced supercells: 2 s on 4 vCPUs (Intel Xeon).", "r²SCAN+rVV10 single point, 72 runs: from 7 s (63 atoms, 2×2×2 k-mesh) to 18 s (105 atoms, 2×2×2 k-mesh) on 16 vCPUs (AMD EPYC), summing to 12 min.", "r²SCAN DFPT permittivity and Born charges with their ground state (21 atoms, 45 k-points, further k-points of its own for the field's response): 10 s on 16 vCPUs (AMD EPYC).", "phono3py and FourPhonon, phonon Boltzmann transport with three-phonon scattering and randomly sampled four-phonon processes, after a fit of force constants to given forces (21 atoms, 275 three-phonon q-points): 4.1 min on 16 vCPUs (Intel Xeon).", "Together these used 4.3 vCPU-hours."]}}